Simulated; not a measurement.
{"defect": "a dangling bond on Si, backed by two Si and one Ge", "passivant": "Br", "place": "0.8 Å into the Si₀.₅Ge₀.₅ from interface 2, strained Si₀.₅Ge₀.₅(001) under SiO₂", "stack": "SiO₂ on strained Si₀.₅Ge₀.₅(001)", "series": ["one dangling bond's passivants (at H110, a dangling bond on Si, backed by two Si and one Ge) in a stack of SiO₂ on strained Si₀.₅Ge₀.₅(001), by the passivant", "Br on the dangling bonds in a stack of SiO₂ on strained Si₀.₅Ge₀.₅(001)", "Br, at the dangling bond that H110 leaves in a stack of SiO₂ on Si(001) (model 3), and in stacks of the same bonding, by the channel's share of Ge"], "model": "The clean cell has 208 atoms and is 10.9 × 10.9 Å in the plane. It repeats 18 Å of Si₀.₅Ge₀.₅ and 12 Å of amorphous SiO₂, with no vacuum. In the plane the Si₀.₅Ge₀.₅ has r²SCAN's lattice constant of Si (a = 5.444 Å). The alloy is ordered, but its atoms that bond to the film's anions are all Si, and so are those that bear H. Its band edges are those of a 16-atom cell, which in r²SCAN lay within 0.06 eV (about 10% of the gap) of the mean of six random 64-atom ones. The film is one small, fully bonded network of about 2.2 g/cm³, which stands in for the glass. The channel's atoms with one, two and three bonds to O number 2, 5 and 2 at interface 1, and 2, 5 and 0 at interface 2. The cell has the bonds of a model of SiO₂ on Si(001). That is one of 48 networks that were annealed by switching bonds under a model of springs, with six H atoms on chosen sorts of site. The learned potential PET-MAD relaxed the lowest, and r²SCAN chose among eight for a low energy, a clean gap, a small field in the channel and a usual density. The cell was aged until 47 anneals and pushes with PET-MAD proposed nothing that r²SCAN put 0.01 eV lower. r²SCAN then relaxed its atoms and its period. A real interface has many local structures, and this is only one. The disorder of so small a cell leaves a built-in field of about 0.5 V/nm in the film, in HSE06, which shifts its levels with depth.", "method": "Plane-wave PAW DFT in our DFT code, with waves that fade out about a cutoff of 510 eV and end at 561, the one k-point (¼, ¼, ¼) and 0.01 eV of Gaussian smearing. The meta-GGA r²SCAN and the screened hybrid HSE06 each relaxed all the atoms, at a fixed lattice. The learned potential PET-MAD, which knows no charge, relaxed 11 starts of the bare defect and 40 with the passivant, and proposed their forms. Rough neutral single points, and then the relaxed states' orbitals, suggested which charges could be stable with the Fermi level between about -1.6 and 2.5 eV on HSE06's scale below. No charge past ±4 was tried, nor past ±2 in a cell that differs from the clean one only by an O atom or an added H. r²SCAN relaxed the likeliest forms, and any that were built by rule, with the charge +1, 0 or −1 when bare and 0 with the passivant. In each charge that the passivated one held, it also relaxed any new form among the lowest two that another learned potential found from those forms and 32 or more distortions. For the passivated defect that search had two rounds, whose starts and forms are counted together, repeats included. The second had more and other distortions, and handed up to twice as many forms to r²SCAN. HSE06 relaxed the lowest of them, and further starts. Each charge's lowest state was then solved again with a free spin and a search for lower electronic states. A charge counts only if it stays at the defect, and its periodic images are removed by this study's own solution of Komsa and Pasquarello's model for layered dielectrics. The single points are only of the charges that HSE06 holds. So small a cell can't show a shallow level. A layer's band edges are calculated apart, in the same functional on a k-mesh, and lined up by the potential at its inner atoms. They are the bulk material's, and lack a thin layer's confinement, though a monolayer's are those of the lone sheet. A crystal's have r²SCAN's shift from spin–orbit coupling, which nothing else has, and a glass's lie in the tails of its bands. No energy has vibrations or temperature.", "known_errors": "Against 10 measured activation energies of H₂'s reaction with dangling bonds and of the H's loss, with zero-point terms, HSE06 was 0.35 eV off on average (16% of their size). That missed our marks, but beat predicting no change between like cases. The others' mean misses were: HISS 0.36 eV (17%), r²SCAN 0.39 eV (18%). At the Si and Ge of a channel, its barriers counted from H₂ in the gas were on average 0.33 eV too low (21%), and its energies to free an H atom 0.48 eV too high (18%). Some of the measured barriers count from H₂ dissolved in the oxide, which could move that first error by 0.1 eV (6%) either way. Those are all in Si, SiGe, SiC or SiO₂, and no other material's, passivant's or step's energy was checked. r²SCAN's anharmonic X–H stretches were on average 2.6% from 12 measured ones, some of them on free surfaces. That failed our check, as it did no better between like cases than predicting no change. Against 10 measured levels of dangling bonds at Si and SiC under SiO₂, HSE06 was 0.58 eV off on average (28% of the gap). That failed our check, as it did no better between like cases than predicting no change. On Si its +1/0 levels were on average 0.31 eV too low (28%), and its 0/−1 levels 0.13 eV too high (12%). On SiC those of a C adatom over a second-layer C, which may not be the measured centre, were 2.01 eV too high (62%). Against 46 measured levels of main-group defects in bulk crystals, placed in the middle of such stacks' channels, HSE06 gave a value for 43, and was 0.13 eV off on average (7% of the gap). That missed our marks, but beat predicting no change between like cases. Against 24 measured levels of transition metals placed likewise, HSE06 was 0.18 eV off on average (13% of the gap). That passed our check. Against 9 measured levels in insulators, which are less surely assigned, HSE06 gave a value for 7, and was 0.54 eV off on average (8% of the insulator's calculated gap), mostly too low. That missed our marks, but beat predicting no change between like cases. Against 36 measured valence offsets at insulators, HSE06 was 0.73 eV off on average (36% of their size), mostly too low. That missed our marks, but beat predicting no change between like cases. HSE06's isotropic hyperfine couplings were a median of 22% from 9 measured ones. That missed our marks, but beat predicting no change between like cases. This stack's HSE06 barrier for electrons from Si₀.₅Ge₀.₅ into amorphous SiO₂, as a mean over its interfaces, is 0.70 eV (23%) under one laboratory's measurement. A 4×4 k-mesh moved r²SCAN's formation energies of seven defects by up to 0.03 eV (about 1%) in a stack on Si that is 12 Å wide, and a Si vacancy's by 0.18 eV (about 5%) in one of 11 Å. The search for forms had one round unless the method says two, and it can miss a lower one, above all in a glass. After one round, a harder search put some charge over 0.1 eV lower in r²SCAN in 18 of 70 random defects, by 0.55 eV on average (19% of those formation energies) and up to 1.3. After two, a third round did so in 8 of 50 others, by 0.47 eV on average (23% of those formation energies) and up to 1.0. A state with fewer than two unpaired electrons had our DFT code's light search for lower electronic states, and its standard one lowered none of 180 such states. In 139 defects, VASP's r²SCAN levels on the same structures differed by 0.02 eV on average (0.8% of the first layer's HSE06 gap). In 73 cases drawn at random, a wider search from another seed found a passivated form over 0.1 eV lower in r²SCAN for 21, by up to 3.44 eV (74% of its binding energy). In 69 cases, VASP's r²SCAN binding energy on the same structures differed by 0.03 eV on average (0.5%).", "notes": ["The stack was built round an H atom at this site, so a larger passivant may have less room than one that was there as the insulator grew.", "In each charge the search preferred forms in which the passivant stays as a cap on that atom. One with other bonds can be lower.", "Bare: At a level outside the gap of Si₀.₅Ge₀.₅, one of the two charges would in time give its carrier to those bands. It stays at the defect here, since this thin cell's gap is wider or its own atoms hold it.", "With the passivant: No other charge was run, as no form had an orbital at the defect that could take one in that range. This cell can't show a shallow level.", "With the passivant: The defect may have further levels in its own layer's wider gap, since a charge whose orbital lies in the bands of Si₀.₅Ge₀.₅ can't be kept on it here."], "conventions": "Edges, levels and orbitals count from each functional's own valence edge of Si₀.₅Ge₀.₅, where that layer comes nearest to the bare defect. A built-in field makes that edge vary with depth, which moves any energy that changes the charge. A binding energy is what it takes to remove the passivant, and a reaction energy is negative where passivation gives energy off. An energy at an edge or at mid-gap has the Fermi level there in Si₀.₅Ge₀.₅, and each defect in its lowest held charge. Atoms keep their numbers in the clean stack, added ones follow those, and z runs across the layers. Each near atom is at its periodic image nearest the defect, so a bond may cross the cell's edge. An IAO charge is an atom's charge in our DFT code's intrinsic atomic orbitals.", "band_edges_eV": {"HSE06": {"Si₀.₅Ge₀.₅": {"valence": 0.0, "conduction": 0.74}, "amorphous SiO₂": {"valence": -4.68, "conduction": 2.8}}, "HISS": {"Si₀.₅Ge₀.₅": {"valence": 0.0, "conduction": 0.98}, "amorphous SiO₂": {"valence": -5.21, "conduction": 3.33}}, "TASK": {"Si₀.₅Ge₀.₅": {"valence": 0.0, "conduction": 0.72}, "amorphous SiO₂": {"valence": -4.43, "conduction": 4.07}}, "r²SCAN": {"Si₀.₅Ge₀.₅": {"valence": 0.0, "conduction": 0.42}, "amorphous SiO₂": {"valence": -4.05, "conduction": 2.32}}, "G₀W₀ from HSE06, in the bulk crystal, on HSE06's scale, with no like correction to the defect's levels": {"known_error": "G₀W₀'s edges aren't shown to be better than the hybrids'. It has no vertex terms or vibrations, its gap of Si is 1.41 eV, or 26% over the 1.12 measured at room temperature, and a start from r²SCAN made seven crystals' gaps 6 to 15% narrower.", "Si₀.₅Ge₀.₅": {"valence": -0.55, "conduction": 0.43}}}, "binding_energy_eV": {"against a free Br atom": {"with both in charge 0": {"HSE06": 2.38, "HISS": 2.47, "r²SCAN": 2.58}, "at the valence edge": {"HSE06": 2.38, "HISS": 2.47, "r²SCAN": 2.58}, "at mid-gap": {"HSE06": 2.38, "HISS": 2.47, "r²SCAN": 2.57}, "at the conduction edge": {"HSE06": 2.06, "HISS": 2.21, "r²SCAN": 2.36}}}, "reaction_energy_at_mid-gap_eV": {"exchanging atoms with Br₂ molecules": {"HSE06": -1.24, "HISS": -1.41, "r²SCAN": -1.42}, "from HBr, giving off 1/2 H₂": {"HSE06": -0.7, "HISS": -0.84, "r²SCAN": -0.88}}, "effect on the gap of Si₀.₅Ge₀.₅": {"bare, it has a deep level in the gap; with the passivant, it is neutral across the gap": ["HSE06", "HISS", "r²SCAN"]}, "lowest_held_charges_as_the_Fermi_level_rises_through_that_gap": {"bare": {"HSE06": ["0", "−1"], "HISS": ["0", "−1"], "TASK": ["0", "−1"], "r²SCAN": ["0", "−1"]}, "passivated": {"HSE06": ["0"], "HISS": ["0"], "r²SCAN": ["0"]}}, "charge_transition_levels_eV": {"bare": {"+1/0": {"HSE06": -0.44, "HISS": -0.41, "TASK": -0.66}, "0/−1": {"HSE06": 0.41, "HISS": 0.72, "TASK": 0.32, "r²SCAN": 0.2}}, "passivated": "No deep level was found."}, "agreement_of_the_functionals": {"spread_of_the_binding_energy_at_mid-gap": "0.19 eV, or 8% of HSE06's binding energy", "all_give_the_reaction_with_the_elements_one_sign": true, "all_give_one_effect_on_the_gap": true}, "bare_at_mid-gap_in_HSE06": [{"charge": "0", "net_spin_moment_mu_B": 1, "atoms": [{"atom": "Si7", "bonds_angstrom": {"Si16": 2.35, "Ge15": 2.381, "Si8": 2.4}, "bond_angles_degrees": [106.2, 108.3, 111.8], "iao_charge": 0.01, "iao_charge_in_the_clean_stack": 0.12}], "largest_move_of_a_host_atom_angstrom": {"within 5 Å": 0.1, "beyond": 0.06}, "hirshfeld_spins": {"Si7": 0.57}, "hyperfine_couplings_MHz": [{"atom": "Si7", "isotope": "Si-29", "isotropic": -310.5, "principal_values": [-448.6, -242.9, -239.9]}, {"atom": "Si23", "isotope": "Si-29", "isotropic": -38.9, "principal_values": [-44.3, -36.7, -35.7]}, {"atom": "Si8", "isotope": "Si-29", "isotropic": -22.0, "principal_values": [-33.9, -17.1, -15.1]}, {"atom": "Ge24", "isotope": "Ge-73", "isotropic": -19.0, "principal_values": [-21.0, -18.4, -17.7]}], "localised_orbitals": [{"eV": 0.74, "spin": "down", "filling": 0.0, "share_on_the_near_atoms": 0.71, "largest_shares": {"Si7": 0.38, "Si8": 0.07}}], "included_correction_for_periodic_images_eV": 0.0}], "passivated_in_HSE06": [{"charge": "0", "net_spin_moment_mu_B": 0, "atoms": [{"atom": "Br209", "bonds_angstrom": {"Si7": 2.209}, "iao_charge": -0.15}, {"atom": "Si7", "bonds_angstrom": {"Br209": 2.209, "Si16": 2.367, "Ge15": 2.38, "Si8": 2.405}, "bond_angles_degrees": [90.5, 105.2, 110.1, 110.4, 113.6, 125.2], "iao_charge": 0.23, "iao_charge_in_the_clean_stack": 0.12}], "new_bonds_angstrom": {"Si7–Br209": 2.21}, "largest_move_of_a_host_atom_angstrom": {"within 5 Å": 0.27, "beyond": 0.37}, "included_correction_for_periodic_images_eV": 0.0, "near_atoms_angstrom": {"Si7": [0.18, -0.12, 1.08], "Br209": [-0.18, 0.12, -1.08], "Si8": [1.84, 1.61, 1.03], "Ge15": [-1.81, 0.66, 2.13], "O185": [2.07, 2.12, -0.53], "Si16": [0.92, -2.11, 2.13], "O175": [-2.23, -2.36, -0.26], "O186": [-0.43, -2.61, -2.17], "O146": [2.17, -1.79, -2.18], "Si128": [-1.99, -2.34, -1.88], "O167": [-2.6, -0.98, -2.51], "O170": [-1.12, 2.52, -2.59], "O161": [-2.86, 2.46, -0.58], "Si116": [0.98, -2.62, -2.94], "Si120": [-1.83, 3.38, -1.43], "Si23": [-0.55, 1.99, 3.66], "Ge24": [2.31, -0.79, 3.57], "O159": [-0.05, 0.65, -4.28], "Si140": [-1.14, 1.83, -4.07]}}], "run_times": ["r²SCAN relaxation in our DFT code, 9 runs (207 to 208 atoms): 57 to 221 s each on 16 vCPUs (AMD EPYC).", "search of the defect's forms with the learned potential PET-MAD, 3 runs (207 to 208 atoms): 130 to 211 s each on 16 vCPUs (AMD EPYC, Intel Xeon).", "r²SCAN single point with a search for lower states in our DFT code, 6 runs (207 to 208 atoms): 113 to 323 s each on 16 vCPUs (AMD EPYC).", "r²SCAN rough single points on the proposed forms in our DFT code, 3 runs (207 to 208 atoms): 33 to 89 s each on 16 vCPUs (AMD EPYC, AMD EPYC 9755, Intel Xeon 6975P-C).", "HSE06 relaxation in our DFT code (208 atoms): 292 s on 16 vCPUs (AMD EPYC).", "HSE06 single point with a search for lower states in our DFT code, 3 runs (207 to 208 atoms): 31 to 39 s each on one H200.", "HSE06 relaxation in our DFT code (207 atoms): 25 s on one H200.", "HSE06 relaxation in our DFT code, 3 runs (207 to 208 atoms): 15 to 22 s each on one H100.", "HSE06 single point with a search for lower states in our DFT code, 2 runs (207 to 208 atoms): 34 to 37 s each on one H100.", "HISS single point with a search for lower states in our DFT code, 4 runs (207 to 208 atoms): 48 to 64 s each on one H100.", "HISS single point with a search for lower states in our DFT code (207 atoms): 49 s on one H200.", "TASK single point with a search for lower states in our DFT code, 4 runs (207 to 208 atoms): 99 to 520 s each on 16 vCPUs (AMD EPYC).", "r²SCAN relaxation in our DFT code, 4 runs (208 atoms): 11 to 15 s each on one H100.", "relaxations with a learned potential, and not DFT, 2 runs (208 atoms): 5 to 8 s each on one shared H100.", "r²SCAN single point with a search for lower states in our DFT code (208 atoms): 13 s on one H100."]}